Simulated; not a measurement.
{"formula": "CuZn2Ga", "space_group": "Pmmn", "property": "electric field gradients and quadrupole couplings", "method": {"name": "r²SCAN", "program": "dft", "known_error": "In our tests on 74 crystals, 83 quadrupole couplings of various elements lay typically 10% from the measured ones, and within 25% four times in five, though small ones can be far off."}, "notes": ["The gradients are for atoms at rest. Vzz is the tensor's principal value of largest size. A coupling is the size of eQVzz/h, for the isotope's tabulated quadrupole moment Q (Stone, IAEA, INDC(NDS)-0833, 2021)."], "caution": "Some of these results are doubtful; see the notes after them.", "values": {"sites": {"Cu": {"Vzz_1e21_V_per_m2": 1.73, "asymmetry": 0.17, "Vzz_axis": "along c", "isotope": "63Cu", "quadrupole_coupling_size_MHz": 9.21, "highest_NQR_line_MHz": 4.63}, "Zn": {"Vzz_1e21_V_per_m2": 3.26, "asymmetry": 0.06, "isotope": "67Zn", "quadrupole_coupling_size_MHz": 9.6, "highest_NQR_line_MHz": 2.88}, "Ga": {"Vzz_1e21_V_per_m2": 3.03, "asymmetry": 0.19, "isotope": "69Ga", "quadrupole_coupling_size_MHz": 12.5, "highest_NQR_line_MHz": 6.3}}}, "structure": {"origin_choice": 2, "cell": {"a": 4.171, "b": 5.252, "c": 5.099}, "sites": [["Cu", "2a", 0.25, 0.25, 0.2091], ["Zn", "4e", 0.25, 0.0041, 0.665], ["Ga", "2b", 0.25, 0.75, 0.1282]], "relaxed_in": "r²SCAN", "starting_structure": "a calculated one from the Alexandria database"}, "ground_state": {"method": "r²SCAN", "program": "dft", "energy_above_hull_meV_per_atom": 80, "magnetic_order": "none"}, "notes_on_the_results": {"notes": ["By Löwdin's projections, Cu's d orbitals hold 9.77 electrons, and dxy + dx²−y² − (dxz + dyz)/2 − dz² is −0.02, with z along the axis of Vzz. These counts move charge from anions to cations, so they compare only between sites with like neighbours, and to about 0.03 electron. A positive imbalance makes Vzz more positive, but uneven p orbitals, which aren't counted, often outweigh it.", "At Zn and Ga, a coarser mesh of k-points may change the gradient by up to a quarter, or by 0.04 × 10²¹ V/m² where it is small.", "The remaining notes are on the crystal's structure and ground state.", "The crystal's relaxation began in space group P2_1/m with 8 atoms in the primitive cell, and ended within 0.03 Å of the higher symmetry of space group Pmmn."]}, "run_times": {"this_property": ["r²SCAN single point with electric field gradients, 2 runs (8 atoms): 22 s (1,584 k-points) and 38 s (3,388 k-points) on 16 vCPUs (AMD EPYC).", "r²SCAN single point (8 atoms, 756 k-points): 16 s on 16 vCPUs (AMD EPYC).", "Together these used 20 vCPU-minutes."]}}